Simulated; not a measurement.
{"formula": "Y6PdAg5", "space_group": "Cmmm", "property": "Bader charges", "method": {"name": "r²SCAN, with Bader's analysis of the density", "program": "our DFT code", "known_error": "In our tests on over 100 crystals, our DFT code's and VASP's mean charges of an element differed by 0.01 e in the median, and by about 0.3 e at most, in perchlorates, where our DFT code's match a calculation with all the electrons."}, "notes": ["A Bader charge is not an oxidation state: in a salt it's usually smaller, and in an alloy it also counts how the atoms share the space.", "Our own script averages the atoms' charges, and gives any maximum of the density on a bond between two like atoms of a non-metal or metalloid to those atoms.", "Electrons between the atoms, as in an electride, count as an atom's unless the density has a maximum there."], "values": {"mean_charges_e": {"Y": 1.6, "Pd": -1.93, "Ag": -1.53}, "mean_basin_volumes_Å3": {"Y": 16.9, "Pd": 30.8, "Ag": 29.7}}, "structure": {"cell": {"a": 5.089, "b": 15.261, "c": 7.228}, "sites": [["Y", "4k", 0, 0, 0.243], ["Y", "8n", 0, 0.3369, 0.2472], ["Pd", "2b", 0.5, 0, 0], ["Ag", "2c", 0.5, 0, 0.5], ["Ag", "4i", 0, 0.1717, 0], ["Ag", "4j", 0, 0.1671, 0.5]], "relaxed_in": "r²SCAN", "starting_structure": "a calculated one from the Alexandria database"}, "ground_state": {"method": "r²SCAN", "program": "our DFT code", "energy_above_hull_meV_per_atom": 8, "magnetic_order": "none"}, "run_times": {"this_property": ["Our DFT code, r²SCAN single point with Bader charges (12 atoms, 320 k-points): 16 s on 16 vCPUs (AMD EPYC)."]}}